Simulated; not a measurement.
{"formula": "RbCrGeSe3", "space_group": "P2_1/m", "property": "band gap", "method": {"name": "HSE06, without phonons or spin–orbit coupling", "program": "dft", "known_error": "In our tests on 44 magnetic insulators of 3d metals, HSE06 missed the measured gap, mostly an edge of absorption, by 0.7 eV on average, and was usually too wide."}, "notes": ["The least direct gap is taken within one spin.", "HSE06's band edges were sought on its k-mesh, at points where the ground state's bands lie at or near their edges, and where its own levels pointed to a narrower gap. So a place that symmetry doesn't fix is usually taken from those bands, and is only rough.", "HSE06 can open a false gap in a magnetic chalcogenide, pnictide or intermetallic compound of V, Cr, Fe, Co or Ni that is really a metal, or make a real gap far too wide: in one of our tests three times the measured one.", "Coordinates of k are in the reciprocal axes of the conventional cell.", "The remaining notes are on the crystal's structure and ground state.", "r²SCAN+rVV10 can choose the wrong magnetic order, or give one to a crystal that really has none."], "caution": "The crystal's structure or ground state is in some doubt; see the notes after the results.", "structure": {"cell": {"a": 8.562, "b": 3.788, "c": 10.445, "beta": 112.24}, "sites": [["Rb", "2e", 0.2192, 0.25, 0.2616], ["Cr", "2e", 0.628, 0.25, 0.1537], ["Ge", "2e", 0.1274, 0.25, 0.5552], ["Se", "2e", 0.1484, 0.25, 0.7939], ["Se", "2e", 0.5862, 0.25, 0.9037], ["Se", "2e", 0.6576, 0.25, 0.4125]], "relaxed_in": "r²SCAN+rVV10", "starting_structure": "a calculated one from the Open Quantum Materials Database"}, "values": {"band_gap_eV": 1.12, "gap_type": "indirect", "valence_top_at": "near k = (0.48, 0.09, −0.52)", "conduction_bottom_at": "zone-boundary point k = (0, 0, 0.5)", "least_direct_gap_eV": 1.37, "least_direct_gap_at": "near k = (0, 0.07, 0.49)"}, "ground_state": {"method": "r²SCAN+rVV10", "program": "dft", "energy_above_hull_meV_per_atom": 21, "band_gap_eV": 0.76, "magnetic_order": "ferromagnetic", "kind_of_order_is_decided_in_this_method": false}, "notes_on_the_results": {"notes": ["Both edges belong to the majority spin.", "The remaining notes are on the crystal's structure and ground state.", "The magnetic order is undecided, since the lowest states are too close to rank with confidence.", "The gap depends on the order: in r²SCAN+rVV10 and on the same k-points, another state, with opposed spins and no net moment, has a gap that is 0.08 eV wider."]}, "run_times": {"this_property": ["HSE06 single point with band energies (12 atoms, 30 k-points, bands at 12 k-points, spin-polarised): 99 s on 16 vCPUs (Intel Xeon).", "PBEsol+U single point (12 atoms, 12 k-points, spin-polarised): 17 s on 4 vCPUs (Intel Xeon).", "HSE06 single point (12 atoms, 30 k-points, spin-polarised): 66 s on 16 vCPUs (Intel Xeon).", "Together these used 45 vCPU-minutes."]}}